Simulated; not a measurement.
{"formula": "RbK(N3)2", "space_group": "I422", "property": "spin–orbit splittings at the band edges", "method": {"name": "r²SCAN with spin–orbit coupling", "program": "dft", "known_error": "In our tests on 11 semiconductors with no atom heavier than tellurium, r²SCAN's split-off energies were typically 5% under the measured ones (in Carrier and Wei, arXiv:cond-mat/0403409), while its gaps are usually too narrow, and its spin splittings have had only one test against measurement (Sakano et al., arXiv:1205.3005)."}, "notes": ["The bands, and so the gap, were made self-consistent with spin–orbit coupling, with no atom moved.", "Coordinates of k are in the reciprocal axes of the conventional cell.", "The remaining notes are on the crystal's structure and ground state.", "r²SCAN makes azides too stable beside N₂. So an azide can seem stable though the real one would release energy by giving off N₂.", "The gap in r²SCAN is typically 20 to 30% too narrow, by our tests."], "structure": {"cell": {"a": 6.218, "c": 7.269}, "sites": [["Rb", "2a", 0, 0, 0], ["K", "2b", 0, 0, 0.5], ["N", "4d", 0, 0.5, 0.25], ["N", "8j", 0.3662, 0.8662, 0.25]], "relaxed_in": "r²SCAN", "starting_structure": "a calculated one from the Open Quantum Materials Database"}, "values": {"r²SCAN_gap_without_the_coupling_eV": 4.69, "r²SCAN_gap_with_the_coupling_eV": 4.69, "valence_top_at": "zone-boundary point k = (0, 0, 1)", "conduction_bottom_at": "zone-boundary point k = (0, 0, 1)", "valence_spin_splitting_meV": 0, "valence_spin_splitting_coefficient_α_eV_Å": "under 0.05", "conduction_spin_splitting_meV": 0, "conduction_spin_splitting_coefficient_α_eV_Å": "under 0.05"}, "ground_state": {"method": "r²SCAN", "program": "dft", "energy_above_hull_meV_per_atom": 5, "magnetic_order": "none"}, "notes_on_the_results": {"notes": ["Without the coupling, neither edge is a threefold level that lies clear of the other bands, so no split-off energy is given.", "Spins at the valence edge: the band's two branches lie within 1 meV of each other. Near the zone-boundary point k = (0, 0, 1) they have no splitting that is linear in k, or one with a coefficient under 0.05 eV Å.", "Spins at the conduction edge: the band's two branches lie within 1 meV of each other. Near the zone-boundary point k = (0, 0, 1) they have no splitting that is linear in k, or one with a coefficient under 0.05 eV Å."]}, "run_times": {"this_property": ["r²SCAN+SOC single point with band energies (8 atoms, 4×4×4 k-mesh, with a search for the band edges over many further k-points): 7 s on 16 vCPUs (AMD EPYC)."]}}